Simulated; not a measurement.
{"formula": "Ru2HfSn", "space_group": "Fm-3m", "property": "relaxed structure and ground state", "method": {"name": "vdW-DF-cx", "program": "VASP 6.6.1", "in_general": "The crystal is relaxed with density functional theory in VASP, a plane-wave PAW code, using vdW-DF-cx, a nonlocal van der Waals functional, with spin. DFT starts from a learned potential's guess (PET-MAD or PET-OMat) where that lies near the starting structure, and from the starting structure too where the guess goes far. A few collinear magnetic orders are tried wherever a moment survives, and the relaxation keeps the starting symmetry unless such an order lowers it. All this is at 0 K, for perfectly ordered crystals, without zero-point energy, spin–orbit coupling or a Hubbard U. VASP gives the energies, forces and stresses, and our own optimiser moves the atoms and the cell, with the stress corrected for the finite cutoff."}, "values": {"volume_Å3_per_atom": 16.2, "density_g_per_cm3": 12.79, "formation_energy_eV_per_atom": -0.626, "band_gap_eV": 0.0, "magnetic_order": "none"}, "structure": {"cell": {"a": 6.377}, "sites": [["Ru", "8c", 0.25, 0.25, 0.25], ["Hf", "4a", 0, 0, 0], ["Sn", "4b", 0.5, 0.5, 0.5]], "relaxed_in": "vdW-DF-cx", "starting_structure": "a calculated one from the Materials Project", "before_relaxation": {"space_group": "Fm-3m", "cell": {"a": 6.402}, "sites": [["Ru", "8c", 0.25, 0.25, 0.25], ["Hf", "4a", 0, 0, 0], ["Sn", "4b", 0.5, 0.5, 0.5]]}}, "notes_on_the_results": {"notes": ["Relaxed Ru₂HfSn: space group Fm-3m, 4 atoms in the primitive cell, 16.20 Å³ per atom, 12.79 g/cm³", "Neighbours: Ru has 4 Sn at 2.76 Å, 4 Hf at 2.76 Å and 6 Ru at 3.19 Å. Hf has 8 Ru at 2.76 Å and 6 Sn at 3.19 Å. Sn has 8 Ru at 2.76 Å and 6 Hf at 3.19 Å.", "Formation energy: −0.626 eV per atom, from hcp Ru (space group P6_3/mmc), hcp Hf (space group P6_3/mmc) and white Sn (space group I4_1/amd; vdW-DF-cx puts this form 56 meV per atom lower than grey Sn).", "Magnetism: no moments. No lower state came from starting with parallel spins.", "Band gap (vdW-DF-cx): none, as the valence and conduction bands overlap, by at least 0.25 eV. The density of states at the Fermi level, averaged over about 0.1 eV, is 0.06 per eV per atom."]}, "run_times": {"this_calculation": ["The learned potential PET-MAD, first guess at the structure, which DFT may not use (4 atoms): 13 s on 4 vCPUs (AMD EPYC).", "VASP, vdW-DF-cx single point, 3 runs (4 atoms, light settings): from 19 s (7×7×7 k-mesh) to 31 s (7×7×7 k-mesh, spin-polarised) on 16 vCPUs, summing to 76 s.", "The learned potential PET-OMat, finite-difference Hessian to precondition DFT's relaxation, 2 runs (4 atoms): 9 to 11 s each on 4 vCPUs (AMD EPYC).", "VASP, vdW-DF-cx relaxation, 2 runs (4 atoms, 3 steps): 86 s (7×7×7 k-mesh) and 2.1 min (12×12×12 k-mesh) on 16 vCPUs.", "VASP, vdW-DF-cx single point with band energies (4 atoms, 9×9×9 k-mesh, bands at 259 k-points): 83 s on 16 vCPUs (AMD EPYC).", "Together these used 1.7 vCPU-hours."]}}